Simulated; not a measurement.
{"film": "Mo5Si3", "face": "Mo₅Si₃(110)", "precursor": "MoI4", "co_reactants": ["SiHCl3", "H2"], "about": "A calculated cycle of thermal atomic layer deposition (ALD), in growth on one face of the film itself, so it says nothing of nucleation on another material. Its values are calculated, and use a measurement only where they say so. The precursor and the process may never have been tried, and volatility wasn't calculated. * marks an adsorbed species, (g) a gas and (s) a solid. Formulas show which atoms are joined, and no multiple bonds.", "caveat": "In rev-vdW-DF2's tests of this slab with Cl, CO and an adatom, a finer k-mesh than the energies' moved an energy of adsorption by up to 0.01 eV (0.7%), a wider cell (where the site was the same) by 0.010 eV (0.5%), and more held layers by 0.11 eV (5.8%), where the percentages are of those energies' mean size.", "series": ["Thermal ALD on Mo₅Si₃(110) with SiHCl3 and then H2, in which the metal's precursor changes", "Thermal ALD on Mo₅Si₃(110) from MoI4, in which the co-reactant changes", "Thermal ALD from MoI4 and SiHCl3 and then H2, in which the film or its face changes"], "conditions": "MoI4 at 10 Pa for 2 s, then SiHCl3 at 100 Pa for 10 s, then H2 at 100 Pa for 10 s, each followed by 5 s in vacuum.", "method": {"slab": "The slab was cut from the crystal at rev-vdW-DF2's lattice (a = 9.661, c = 4.905 Å), and is 6.8 Å thick, with its lowest 39% of atoms held and Si outermost. In rev-vdW-DF2 it had the lowest surface energy of 18 endings of 3 low-index faces that aren't polar, each in its smallest cell, at chemical potentials midway between those of the film's equilibria with its two neighbouring solids.", "dft": "Plane-wave PAW DFT in our DFT code. Each adsorbed fragment and each step was calculated alone on a slab about 11 to 14 Å wide. Learned potentials proposed poses and paths, and rev-vdW-DF2 gave the structures and the adsorbates' harmonic vibrations. r²SCAN+rVV10, optB88-vdW and RPBE are single points on those. optB88-vdW is close kin to rev-vdW-DF2, so their agreement shows little. RPBE has no dispersion, and can leave a molecule unbound on those structures, which acts as a false barrier to its landing, so its kinetics means little for bulky precursors.", "network": "The steps were listed by rule: the loss of each ligand, the scissions of small fragments, chosen transfers of H and of ligands, and the ways to volatile products. A step outside that list may be faster. A metal complex or silane that any of our cycles doses is taken only in the pose in which it lands, even where a step makes it on the face. Some have a form that is lower by 0.2 to about 2 eV, so such a step can be far too slow.", "rates": "Harmonic transition-state theory, on the adsorbates' own modes less a saddle's lowest, with those under 50 cm⁻¹ raised to that, and ideal gases with their full entropy. There's no tunnelling, and equivalent paths count once. Diffusion and a molecule's landing in its adsorbed state are assumed to have no barrier. An atom joins or leaves a solid, with no barrier, as a bare adatom. On a flat face a lone one usually lies well above the solid, so the last ligand may leave more easily at a real step or island. A metal atom can also do so with one of the face's O, as at a kink, and in a further run with one halogen. Either can give etching, which may or may not be real. Where DFT's layers of a compound film's own elements, or of Al or Zn, gather into islands, atoms also pass straight between those and the solids, which can speed etching as well as growth, though a step's values are a lone adatom's. Other atoms first have to leave theirs.", "simulation": "Our own mean-field rate equations, with 15 sites a nm² and nothing fitted to measurements, ran from the clean face for up to 100 cycles. Residues can go on building up for thousands, so even a growth that isn't marked as still changing may later fall, or stop. By-products never return, one with a metal, Si or B but no C or H leaves no faster than its vapour pressure in that functional allows (where it isn't also a reactant, and the calculated solids and 100 Pa of O2 can make it up; RPBE's is often many powers of ten above the others', and can give false etching), and the face keeps its structure. In a cycle, residues stay on top and block the face, and a solid that their chemical potentials favour is only noted. The precursor was also run by itself, on the steps that all its cycles on this face share, and once more with its metal's carbides, nitrides, oxides and phosphides free to grow and one atomic layer of the film within reach. Any carbon of its own can also become graphite, with no barrier, in a third such run, and in no other. In those three its own O, and its N except on a nitride, are crowded as its other fragments are. No other solid has a surface of its own, so the model can miss the growth of an oxide that ends a real window. The cycles ended sooner only where they repeated exactly, or were very slow to integrate. Any others are marked as still changing if their deposit varied by over 5% plus 0.005 atoms a nm² in the last 30, unless they swing. A swing's mean can depend on the time steps. The metal and each calculated compound of the film's two elements can grow, with no barrier to nucleation or to mixing, though a bare metal atom reaches a compound only through its pure solid, and one atomic layer of the earlier film can react in each cycle, or in the whole of a reactant's run by itself. Many windows rest on that depth. Si or B that nothing takes up stays adsorbed, so its dose limits itself by assumption. Bare foreign adatoms that are under 1e-20 a site name no solid, unless the face also holds islands of them, or bare carbon chains.", "crowding": "A fragment's binding weakens as in DFT's layers of it, or of one with the same two or more atoms other than H, and steeply beyond the densest, which a small cell can make too sharp for a large ligand. Any other, and NH3, is raised by the layer's spreading pressure times its van der Waals footprint, and if it's volatile by at most its binding. Any attraction in DFT's layers is left out, unless single atoms gather into islands. A gas with a calculated vapour pressure counts as volatile above 1e-4 Pa, a sharp switch that can itself start or stop the growth. Only this cycle's own layers lend their curves, so another cycle on this face may crowd the same fragment differently. A molecule that may lie on top of the layer takes almost no room, so one that evaporates slowly can pile up past a layer. A metal complex's saddle is raised as its reactants are, and any other by the mean of its two sides. There are no hydrogen bonds between unlike species, so NH3 and H2O are hindered too much. In 5678 of our rev-vdW-DF2 calculations of a fragment or a saddle in a layer of another, made after this rule was chosen, the mean rise was 0.52 eV, and 0.80 eV by this rule, whose mean error was 0.50 eV (77% of the rises' mean size). 40% of those layers were of O, CO, Cl or F, and 75% on pure metals. A full layer can jam, since a step's products need their whole size in it, which can give a false lack of growth. Growth can be very sensitive to those sizes: making one residue 7% smaller cut one cycle's a hundredfold, and giving fragments that differ only in H their own sizes, in place of one, moved some onsets by over 200 K, in several functionals alike. The model also assumes that H crowds only H, that bare metal atoms crowd only each other, that a co-reactant's own O, N, halogen, Si, B, Al or Zn species crowd only each other (but for O beside a halide or oxide precursor), and that all the rest crowd each other. In DFT's layers those groups do crowd each other. The assumption stands in for a real layer's defects and for reactions on top of it, so the groups' amounts can add up to more than a real face holds. One further run has a single group."}, "checks_against_measurements": ["This model missed our pass mark against published processes (70% of each outcome right, and temperatures within 50 K, better than guessing their median and 75% in order). So did an earlier version, whose cases guided its changes. It ran at its own doses, on flat faces, and is fitted to no case, but wasn't built blind to any. Growth counted, self-limited or not, at any temperature that the paper tried, unless one foreign solid stayed favoured. The figures are rev-vdW-DF2's. Its new cases are too few for a pass. Of 6 processes that grew the metal, it grew it in 3, but all of those are just old cases with one more dose. In 6 that grew an oxide or a nitride, it grew no metal, but nothing else either. For 7 precursors, its temperatures of decomposition were a mean 219 K from the published ones (42% of the absolute temperature; +162 K with its sign), or 120 K (23%; +40 K) if their carbon can become graphite, against 85 K for guessing their median. Many of the published ones are only upper bounds, and one is disputed. On the old cases, which are no test of the changes, it grew the metal in 19 of the 24 that did (RPBE in 4, and rev-vdW-DF2 in 2 if every adsorbate crowds every other), and wrongly in 3 of the 11 that didn't. It was off by 78 K (16%; +58 K) in 18 lowest reported temperatures of growth, against 47 K for guessing, and by 267 K (50%; +255 K) in 8 of decomposition, or 126 K (24%; +37 K) with graphite, against 86 K. Temperatures outside 50 to 650 °C count as those ends, and without graphite 9 of the 15 precursors didn't decompose below 650 °C. Most of the processes that grew the metal burn the ligands of Ru, Rh or Ir, and none confirms the model's growth from a chloride, or of a silicide or an aluminide.", "The model also missed our pass mark on published processes for Co, Cu, Ni, Pt, W and four nitrides, with no silicide or aluminide among them. They were listed beforehand, but the model was then changed after runs on closely related cycles, and a few weren't calculated. In rev-vdW-DF2 it grew the metal in 13 of 15 that did (7 if every adsorbate crowds every other, and 4 in RPBE), though two of those were only a Cu precursor's own decomposition. The count stayed at 13 until more of nitrogen's steps were added, which made it 14, but that came after these results had been seen, so the gain is no test. It grew the metal in just 2 of 12 more that had been set aside as poorer tests. It grew a conducting nitride in 2 of 10 that did, and only from 450 °C. Of 28 that gave an oxide, another nitride or nothing, it wrongly grew the conductor in 11 (4 with that crowding), and nothing in 14. With O₂ or O₃ as the only co-reactant, all 12 processes of Co, Cu, Ni and W really gave oxides, but it gave the metal in 7. It was off by a mean 122 K (23% of the absolute temperature; +89 K with its sign) in 11 lowest reported temperatures of growth, most of all on the nitrides, against 79 K for guessing their median. In 11 temperatures of decomposition, many only bounds and none on Cu or Ni, it was off by 264 K (51%; +264 K), or 135 K (26%; +84 K) with graphite, against 66 K. Those figures count as 650 °C the 2 that didn't grow below that, and the 7 that didn't decompose (1 with graphite).", "Against the tabulated enthalpies of 26 whole reactions of 12 precursors (halides, carbonyls and RuO₄), for each molecule of precursor, the mean absolute error was 1.57 eV (47% of the mean size) in rev-vdW-DF2, 1.59 (47%) in r²SCAN+rVV10, 1.94 (57%) in optB88-vdW and 1.76 (52%) in RPBE. Every one was too far uphill in every method, so the methods' spread doesn't show this error. VASP repeated three of them in all but RPBE, and was a further 0.05 to 0.36 eV uphill (2% to 13% of the error). In rev-vdW-DF2, 93 differences between them of over 0.3 eV (5.1 on average) were 15% off, and 95% had the right sign. So rev-vdW-DF2 missed our pass mark (0.5 eV and 15%). For 3 that burn two precursors' ligands, the mean absolute error was 5.53 eV (8.9% of the mean size) in rev-vdW-DF2, 4.46 (7.1%) in r²SCAN+rVV10, 5.67 (9.1%) in optB88-vdW and 4.88 (7.8%) in RPBE. So rev-vdW-DF2 missed our pass mark (the same).", "Against 15 barriers of small molecules on Ru, Rh, Ir and NiAl, derived from measurements (three are those of functionals that match molecular beams, one of them RPBE), the mean absolute error was 0.41 eV (46% of the mean size) in rev-vdW-DF2, 0.50 (55%) in r²SCAN+rVV10, 0.35 (39%) in optB88-vdW and 0.16 (18%) in RPBE. On average rev-vdW-DF2 put the 7 from the gas 0.56 eV (77%) too low, the 5 splittings on the surface 0.29 eV (31%) too low and the 3 recombinations 0.28 eV (22%) too high. In rev-vdW-DF2, 29 differences between them of over 0.2 eV (0.87 on average) were 58% off, and 86% had the right sign. So rev-vdW-DF2 missed our pass mark (0.2 eV and 25%, with differences under 50% off and 85% right in sign). RPBE met it. Trends between faces are barely tested. No measured case had a halogen, a precursor or a large ligand, or was on Mo or a silicide.", "Against 9 binding energies of H, O and small molecules on Ru, Rh and Ir, derived from measurements, the mean absolute error was 0.33 eV (29% of the mean size) in rev-vdW-DF2, 0.49 (43%) in r²SCAN+rVV10, 0.33 (29%) in optB88-vdW and 0.29 (25%) in RPBE. In rev-vdW-DF2, all of them were too strong. RPBE's error is mostly that of NH₃ and two alkanes, which it binds too weakly or not at all. In rev-vdW-DF2, 7 differences between them of over 0.2 eV (0.61 on average) were 25% off, and 100% had the right sign. So rev-vdW-DF2 missed our pass mark (0.2 eV and 25%, with differences under 50% off and 85% right in sign). Trends between faces are barely tested. No measured case had a halogen, a precursor or a large ligand, or was on Mo or a compound."], "this_network": {"fragments": 48, "steps": {"with a saddle": 59, "with no saddle on their lowest proposed path": 1, "with an estimated top": 7, "dropped, since a fragment of theirs falls apart by itself": 2}, "layers": 8}, "how_steps_are_given": "Each functional's list is the reaction energy and the barrier (electronic, in eV), and log10 of the rate constant per second at 200, 300 and 400 °C. All are for the bare face, and count from reactants that lie apart, so crowding changes them. A rate is the constant times each reactant's coverage, and a landing's is for one site at its dose's pressure. The bonds and the prefactor are rev-vdW-DF2's, and the prefactor goes with the electronic barrier at 300 °C. The lists of fastest steps rank only scissions, chosen transfers and desorption, and not additions or most other reverse steps, which may be faster.", "cycle": {"simulation": "rev-vdW-DF2's at 400 °C", "outcome": "unlimited growth", "its last cycle's balance for each Mo atom, to two figures, without traces but with side reactions, which an endless supply of gas can make huge": "1.3 MoI4(g) + 20 SiHCl3(g) + 0.72 H2(g) → 0.13 Mo5Si3(s) + 0.11 Mo3Si(s) + 0.34 MoI3(g) + 20 SiCl2(g) + 1.8 I2(g) + 21 HCl(g) + 0.38 HI(g) + 0.38 I(g)", "doubt": "For its gases to leave at 400 °C, the model's crowding has to weaken their binding: I2's by at least 1.7 eV, I's by at least 1.0 eV and MoI3's by at least 3.1 eV. On a real face they may stay, or react in another way.", "route": "One closed route along that cycle's net flows, for one unit of Mo5Si3. Others run beside it, so its net reaction needn't be the balance.", "net": {"reaction": "5 MoI4(g) + 3 SiHCl3(g) + 3 H2(g) → Mo5Si3(s) + 10 I2(g) + 9 HCl(g)", "electronic energy, and free energy at 200, 300 and 400 °C with each gas at 1 bar, in eV": {"rev-vdW-DF2": [8.49, 4.04, 3.16, 2.3], "r²SCAN+rVV10": [11.5, 7.05, 6.17, 5.31], "optB88-vdW": [10.4, 5.96, 5.08, 4.21], "RPBE": [9.73, 5.28, 4.4, 3.54]}, "agreement": "The functionals agree on the sign at 300 °C, where they differ by up to 3.01 eV, or 64% of its mean size.", "by_other_methods": {"about": "Enthalpy at 298 K, partly from measurement. The gases and the solid's free atoms are in each method, in Gaussians, with rev-vdW-DF2's vibrations. The atoms condense by their elements' measured enthalpies of sublimation (CRC Handbook, 2000), and a compound forms from its elements in rev-vdW-DF2. It has no spin–orbit coupling, whose lowering of a heavy atom would put deposition further downhill. No rate or simulation uses it. Against the tabulated enthalpies of 12 reductions of gaseous halides and oxides by H₂, the mean absolute error was 0.46 eV (20% of the mean size) in ωB97M-V, 0.55 (23%) in ωB97M(2) and 0.35 (15%) in CCSD(T). So ωB97M-V missed our pass mark (0.5 eV and 15%). On the 26 reactions by which the slabs' methods were checked, the mean absolute error was 0.72 eV (21% of the mean size) in ωB97M-V, 0.85 (25%) in ωB97M(2) and 0.32 (9.4%) in CCSD(T). On the 3 that burn ligands, the mean absolute error was 1.68 eV (2.7% of the mean size) in ωB97M-V, 1.68 (2.7%) in ωB97M(2) and 0.32 (2.1%) in CCSD(T) (on the 1 that gave a value). No scored case had Rh or Ir.", "enthalpy_at_25_°C_eV": {"CCSD(T)": 5.6, "ωB97M-V": 3.92, "ωB97M(2)": 7.29}}}, "doses": [{"dose": "MoI4", "sum": "5/4 Mo5Si3(s) + 5 MoI4(g) → 15/4 Mo3Si(s) + 10 I2(g)", "steps": [{"step": "MoI4(g) → MoI4*", "times": "5", "rev-vdW-DF2": [-3.69, 0.0, 3.5, 3.5, 3.4], "r²SCAN+rVV10": [-3.5, 0.0, 3.5, 3.5, 3.4], "optB88-vdW": [-3.6, 0.0, 3.5, 3.5, 3.4], "RPBE": [-1.73, 0.0, 3.5, 3.5, 3.4]}, {"step": "MoI4* → MoI3* + I*, with no saddle by assumption", "times": "5", "note": "Many starts of MoI4* fell apart as they relaxed on the learned potential PET-MAD, so the simulation lets it split and rejoin with no saddle, beside any path that has one. DFT didn't test that.", "reaction_energy_eV": {"rev-vdW-DF2": -2.36, "r²SCAN+rVV10": -2.5, "optB88-vdW": -2.23, "RPBE": -2.15}}, {"step": "MoI3* → MoI2* + I*", "times": "5", "rev-vdW-DF2": [-0.49, 0.33, 8.7, 9.3, 9.7], "r²SCAN+rVV10": [-0.56, 0.3, 9.0, 9.6, 10.0], "optB88-vdW": [-0.47, 0.35, 8.4, 9.1, 9.6], "RPBE": [-0.35, 0.38, 8.1, 8.8, 9.3], "bonds_at_the_saddle": "Mo–I 4.11 Å", "log10_prefactor": 12.2}, {"step": "MoI2* → MoI* + I*", "times": "5", "rev-vdW-DF2": [0.6, 1.5, -3.3, -0.5, 1.5], "r²SCAN+rVV10": [0.64, 1.58, -4.1, -1.2, 0.9], "optB88-vdW": [0.56, 1.46, -2.9, -0.2, 1.8], "RPBE": [0.49, 1.24, -0.5, 1.8, 3.4], "bonds_at_the_saddle": "Mo–I 4.02 Å", "log10_prefactor": 12.7}, {"step": "MoI* → Mo* + I*", "times": "5", "rev-vdW-DF2": [0.61, 1.25, -0.4, 1.9, 3.5], "r²SCAN+rVV10": [0.68, 1.43, -2.3, 0.3, 2.2], "optB88-vdW": [0.58, 1.16, 0.5, 2.6, 4.1], "RPBE": [0.54, 1.29, -0.9, 1.5, 3.2], "bonds_at_the_saddle": "Mo–I 3.61 Å", "log10_prefactor": 12.8}, {"step": "2 I* → I2(g)", "times": "10", "note": "No minimum was found for I2*, whose pieces stand for it.", "rev-vdW-DF2": [3.96, 3.96, -25.6, -18.4, -13.4], "r²SCAN+rVV10": [4.2, 4.2, -28.1, -20.5, -15.1], "optB88-vdW": [3.96, 3.96, -25.6, -18.4, -13.4], "RPBE": [2.94, 2.94, -14.7, -9.4, -5.7], "log10_prefactor": 16.4}, {"step": "Mo* → Mo(s)", "times": "5", "reaction_energy_eV": {"rev-vdW-DF2": -1.62, "r²SCAN+rVV10": -1.6, "optB88-vdW": -1.6, "RPBE": -1.41}}, {"step": "3/4 Mo5Si3(s) → 5/4 Mo3Si(s) + Si*", "times": "3", "reaction_energy_eV": {"rev-vdW-DF2": 0.93, "r²SCAN+rVV10": 1.01, "optB88-vdW": 0.9, "RPBE": 0.94}}, {"step": "5/3 Mo(s) + Si* → 1/3 Mo5Si3(s)", "times": "3", "reaction_energy_eV": {"rev-vdW-DF2": -1.21, "r²SCAN+rVV10": -1.34, "optB88-vdW": -1.14, "RPBE": -1.21}}]}, {"dose": "SiHCl3", "sum": "15/4 Mo3Si(s) + 3 SiHCl3(g) → 9/4 Mo5Si3(s) + 3/2 H2(g) + 9 Cl*", "steps": [{"step": "SiHCl3(g) → SiHCl3*", "times": "3", "rev-vdW-DF2": [-0.38, 0.0, 4.8, 4.8, 4.8], "r²SCAN+rVV10": [-0.41, 0.0, 4.8, 4.8, 4.8], "optB88-vdW": [-0.47, 0.0, 4.8, 4.8, 4.8], "RPBE": [0.36, 0.36, -2.3, -1.4, -0.7]}, {"step": "SiHCl3* → SiCl3* + H*", "times": "3", "rev-vdW-DF2": [-1.29, 0.08, 11.5, 11.7, 11.7], "r²SCAN+rVV10": [-1.29, 0.06, 11.7, 11.8, 11.8], "optB88-vdW": [-1.19, 0.11, 11.2, 11.4, 11.5], "RPBE": [-0.89, 0.22, 10.0, 10.4, 10.6], "bonds_at_the_saddle": "Si–H 1.55 Å", "log10_prefactor": 12.3}, {"step": "SiCl3* → SiCl2* + Cl*", "times": "3", "rev-vdW-DF2": [-0.82, 0.31, 9.6, 10.2, 10.6], "r²SCAN+rVV10": [-0.86, 0.33, 9.4, 10.0, 10.5], "optB88-vdW": [-0.83, 0.32, 9.5, 10.1, 10.5], "RPBE": [-0.8, 0.19, 10.9, 11.2, 11.5], "bonds_at_the_saddle": "Si–Cl 2.43 Å", "log10_prefactor": 12.9}, {"step": "SiCl2* → SiCl* + Cl*", "times": "3", "rev-vdW-DF2": [-0.33, 0.77, 4.4, 5.8, 6.8], "r²SCAN+rVV10": [-0.36, 0.87, 3.3, 4.9, 6.1], "optB88-vdW": [-0.3, 0.8, 4.1, 5.6, 6.6], "RPBE": [-0.22, 0.88, 3.2, 4.8, 6.0], "bonds_at_the_saddle": "Si–Cl 3.04 Å", "log10_prefactor": 12.6}, {"step": "2 H* → H2*", "times": "3/2", "note": "Its top is the highest of several saddles.", "rev-vdW-DF2": [1.01, 1.18, 2.1, 4.3, 6.0], "r²SCAN+rVV10": [1.17, 1.29, 0.9, 3.4, 5.2], "optB88-vdW": [0.96, 1.14, 2.5, 4.7, 6.3], "RPBE": [0.86, 1.11, 2.8, 5.0, 6.5], "bonds_at_the_saddle": "H–H 0.76 Å", "log10_prefactor": 14.8}, {"step": "H2* → H2(g)", "times": "3/2", "rev-vdW-DF2": [0.06, 0.06, 11.4, 11.4, 11.3], "r²SCAN+rVV10": [0.05, 0.05, 11.5, 11.4, 11.4], "optB88-vdW": [0.07, 0.07, 11.3, 11.2, 11.2], "RPBE": [-0.01, 0.0, 12.2, 12.0, 11.8], "log10_prefactor": 11.9}, {"step": "SiClI* → SiI* + Cl*", "times": "3", "rev-vdW-DF2": [-0.37, 0.75, 4.6, 6.0, 6.9], "r²SCAN+rVV10": [-0.42, 0.84, 3.5, 5.1, 6.2], "optB88-vdW": [-0.34, 0.77, 4.4, 5.8, 6.8], "RPBE": [-0.29, 0.82, 3.8, 5.3, 6.4], "bonds_at_the_saddle": "Cl–Si 3.01 Å", "log10_prefactor": 12.5}, {"step": "SiI* → Si* + I*", "times": "3", "rev-vdW-DF2": [-0.4, 0.46, 7.7, 8.6, 9.2], "r²SCAN+rVV10": [-0.39, 0.61, 6.1, 7.3, 8.1], "optB88-vdW": [-0.33, 0.43, 8.1, 8.9, 9.4], "RPBE": [-0.23, 0.66, 5.6, 6.8, 7.7], "bonds_at_the_saddle": "Si–I 4.07 Å", "log10_prefactor": 12.6}, {"step": "SiCl* + I* → SiClI*", "times": "3", "rev-vdW-DF2": [0.63, 0.91, 2.7, 4.4, 5.6], "r²SCAN+rVV10": [0.68, 0.99, 1.8, 3.7, 5.0], "optB88-vdW": [0.58, 0.89, 2.9, 4.6, 5.7], "RPBE": [0.53, 0.87, 3.1, 4.7, 5.9], "bonds_at_the_saddle": "Si–I 2.76 Å", "log10_prefactor": 12.4}, {"step": "5/4 Mo3Si(s) + Si* → 3/4 Mo5Si3(s)", "times": "3", "reaction_energy_eV": {"rev-vdW-DF2": -0.93, "r²SCAN+rVV10": -1.01, "optB88-vdW": -0.9, "RPBE": -0.94}}]}, {"dose": "H2", "sum": "9/2 H2(g) + 9 Cl* → 9 HCl(g)", "steps": [{"step": "H2(g) → H2*", "times": "9/2", "rev-vdW-DF2": [-0.06, 0.0, 5.8, 5.7, 5.7], "r²SCAN+rVV10": [-0.05, 0.0, 5.8, 5.7, 5.7], "optB88-vdW": [-0.07, 0.0, 5.8, 5.7, 5.7], "RPBE": [0.01, 0.01, 5.8, 5.7, 5.7]}, {"step": "H2* → 2 H*", "times": "9/2", "note": "Its top is the highest of several saddles.", "rev-vdW-DF2": [-1.01, 0.17, 9.3, 9.6, 9.8], "r²SCAN+rVV10": [-1.17, 0.12, 9.8, 10.1, 10.2], "optB88-vdW": [-0.96, 0.18, 9.2, 9.5, 9.8], "RPBE": [-0.86, 0.25, 8.5, 8.9, 9.2], "bonds_at_the_saddle": "H–H 0.76 Å", "log10_prefactor": 11.1}, {"step": "Cl* + H* → HCl*", "times": "9", "rev-vdW-DF2": [1.91, 1.99, -6.9, -3.3, -0.7], "r²SCAN+rVV10": [2.05, 2.12, -8.4, -4.5, -1.8], "optB88-vdW": [1.91, 2.0, -7.1, -3.5, -0.9], "RPBE": [1.59, 1.82, -5.1, -1.8, 0.5], "bonds_at_the_saddle": "Cl–H 1.41 Å", "log10_prefactor": 14.2}, {"step": "HCl* → HCl(g)", "times": "9", "rev-vdW-DF2": [0.24, 0.24, 11.7, 12.0, 12.2], "r²SCAN+rVV10": [0.24, 0.24, 11.7, 12.0, 12.2], "optB88-vdW": [0.28, 0.28, 11.3, 11.7, 11.9], "RPBE": [-0.02, 0.0, 13.0, 13.1, 13.1], "log10_prefactor": 14.1}]}]}, "competing_reactions": {"fastest_steps_of_each_reactant_and_ligand": {"MoI4*": [{"step": "MoI4* → MoI3* + I*, with no saddle by assumption", "values": "as above"}, {"step": "MoI4* → MoI3* + I*", "note": "Its top isn't a converged saddle, but is held where a learned potential's was.", "rev-vdW-DF2": [-2.36, 0.34, 8.6, 9.3, 9.7], "r²SCAN+rVV10": [-2.5, 0.21, 10.0, 10.4, 10.7], "optB88-vdW": [-2.23, 0.42, 7.8, 8.5, 9.1], "RPBE": [-2.15, 0.61, 5.8, 6.9, 7.7], "log10_prefactor": 12.3}, {"step": "MoI4* + Si* → MoI3* + SiI*", "rev-vdW-DF2": [-1.96, 7.6, 8.5, 9.2], "r²SCAN+rVV10": [-2.11, 0.64, 6.2, 7.4, 8.2], "optB88-vdW": [-1.9, 0.44, 8.4, 9.2, 9.7], "RPBE": [-1.92, 0.52, 7.4, 8.4, 9.1], "bonds_at_the_saddle": "Mo–I 3.89 Å, I–Si 2.73 Å", "log10_prefactor": 13.0}, {"step": "MoI4* → MoI4(g)", "rev-vdW-DF2": [3.69, 3.69, -19.8, -13.1, -8.5], "r²SCAN+rVV10": [3.5, 3.5, -17.7, -11.4, -7.0], "optB88-vdW": [3.6, 3.6, -18.7, -12.3, -7.7], "RPBE": [1.73, 1.73, 1.1, 4.1, 6.2], "log10_prefactor": 19.4}], "SiHCl3*": [{"step": "SiHCl3* → SiHCl3(g)", "rev-vdW-DF2": [0.38, 0.38, 12.2, 12.8, 13.1], "r²SCAN+rVV10": [0.41, 0.41, 12.0, 12.6, 12.9], "optB88-vdW": [0.47, 0.47, 11.3, 12.0, 12.5], "RPBE": [-0.36, 0.0, 13.0, 13.1, 13.1], "log10_prefactor": 16.1}, {"step": "SiHCl3* → SiCl3* + H*", "values": "as above"}, {"step": "SiHCl3* → SiHCl2* + Cl*", "rev-vdW-DF2": [-2.0, 0.32, 8.6, 9.2, 9.6], "r²SCAN+rVV10": [-2.05, 0.39, 7.9, 8.6, 9.1], "optB88-vdW": [-1.91, 0.4, 7.8, 8.5, 9.0], "RPBE": [-1.6, 0.69, 4.7, 5.9, 6.8], "bonds_at_the_saddle": "Si–Cl 2.28 Å", "log10_prefactor": 12.0}], "H2*": [{"step": "H2* → H2(g)", "values": "as above"}, {"step": "H2* → 2 H*", "values": "as above"}, {"step": "H2* + I* → HI* + H*", "rev-vdW-DF2": [0.98, 1.4, -4.5, -2.1, -0.3], "r²SCAN+rVV10": [0.92, 1.4, -4.5, -2.1, -0.3], "optB88-vdW": [1.07, 1.47, -5.2, -2.6, -0.8], "RPBE": [1.12, 1.48, -5.3, -2.8, -0.9], "bonds_at_the_saddle": "H–H 1.45 Å, H–I 1.75 Å", "log10_prefactor": 10.3}]}, "the_precursor_alone": {"about": "One dose and purge of the precursor on the clean face at 400 °C, in rev-vdW-DF2's simulation.", "gases_given_off_less_taken_up_per_nm2": {"MoI4(g)": -2.7, "I2(g)": 1.6, "I(g)": 0.066, "MoI3(g)": 0.053}, "left_on_each_nm2": {"MoI3*": 2.2, "MoI2*": 0.45}, "doubt": "For its gases to leave at 400 °C, the model's crowding has to weaken their binding: I2's by at least 1.7 eV. On a real face they may stay, or react in another way.", "one_of_its_routes": "MoI4(g) → MoI3* + 1/2 I2(g)", "steps": [{"step": "MoI4(g) → MoI4*", "values": "as above"}, {"step": "MoI4* → MoI3* + I*, with no saddle by assumption", "values": "as above"}, {"step": "2 I* → I2(g)", "times": "1/2", "values": "as above"}]}, "by_thermodynamics": {"about": "Each reactant's most favourable overall reaction by itself or with the film, whatever its rate, among the calculated solids and this network's gases, by rev-vdW-DF2's free energy at 300 °C.", "MoI4": {"reaction": "1/11 Mo5Si3(s) + MoI4(g) → 16/11 MoI2(s) + 3/11 SiI4(g)", "electronic energy, and free energy at 200, 300 and 400 °C with each gas at 1 bar, in eV": {"rev-vdW-DF2": [-2.13, -1.23, -1.05, -0.87], "r²SCAN+rVV10": [-1.99, -1.08, -0.91, -0.73], "optB88-vdW": [-2.21, -1.3, -1.12, -0.95], "RPBE": [-0.81, 0.1, 0.27, 0.45]}, "agreement": "The functionals disagree on the sign at 300 °C, where they differ by up to 1.39 eV, or 166% of its mean size."}, "SiHCl3": {"reaction": "0.03571 Mo5Si3(s) + SiHCl3(g) → 0.1786 MoSi2(s) + 3/4 SiCl4(g) + 1/2 H2(g)", "electronic energy, and free energy at 200, 300 and 400 °C with each gas at 1 bar, in eV": {"rev-vdW-DF2": [-0.14, -0.2, -0.21, -0.22], "r²SCAN+rVV10": [-0.15, -0.21, -0.22, -0.23], "optB88-vdW": [-0.09, -0.15, -0.16, -0.17], "RPBE": [-0.06, -0.12, -0.13, -0.14]}, "agreement": "The functionals agree on the sign at 300 °C, where they differ by up to 0.09 eV, or 50% of its mean size."}, "H2": "none"}, "decomposition_in_the_gas": {"method": "Single points in Gaussian bases in our DFT code, on PBE0-D3(BJ) structures, for the single steps that a search with the learned potential OrbMol-v2 found likeliest. Saddles have transition-state theory's rates, and bonds that break without one a ceiling, from rejoining at every collision. The rates are for 10 Pa of the vapour in 100 Pa of N2, and are forward ones alone, so less is lost where the products rejoin. Surfaces, chains and routes of several steps aren't counted, and can be far faster. Against 5 measured rates of silanes' and aluminium alkyls' eliminations at high pressure, the rates were off by a mean factor of 18.1 in ωB97M-V, 19.8 in PBE0-D3(BJ) and 86.0 in r²SCAN-D4. As free-energy barriers, in ωB97M-V, 8 differences between them of over 0.2 eV (0.68 on average) were 29% off, and 100% had the right sign. So ωB97M-V missed our pass mark (tenfold, with differences under 50% off and 85% right in sign). No transition metal's rate was checked, nor the slowing at low pressure. These rates aren't in the simulation.", "MoI4": {"fastest_at_400_°C": "MoI4 → MoI3 + I", "doubts": ["Some of these results are doubtful; see the notes after them."], "log10 of a ceiling on the calculated channels' forward rate per second at 200, 300 and 400 °C": {"ωB97M-V": [-5.8, -2.7, -0.6], "PBE0-D3(BJ)": [-8.7, -5.0, -2.5], "r²SCAN-D4": [-10.2, -6.2, -3.5], "ωB97M(2)": [-9.8, -5.8, -3.2], "CCSD(T)": [-8.4, -4.8, -2.3]}, "notes_on_the_results": {"doubts": ["ωB97M-V's energy of MoI4 → MoI3 + I is 27 kJ/mol below CCSD(T)'s 251 (both electronic), so the main value is unsure."]}}, "SiHCl3": {"fastest_at_400_°C": "SiHCl3 → SiCl2 + HCl", "log10 of the calculated channels' forward rate per second at 200, 300 and 400 °C": {"ωB97M-V": [-18.0, -12.5, -8.6], "PBE0-D3(BJ)": [-16.2, -11.0, -7.4], "r²SCAN-D4": [-15.6, -10.5, -7.0], "ωB97M(2)": [-18.8, -13.1, -9.2], "CCSD(T)": [-18.4, -12.8, -8.9]}}, "H2": {"fastest_at_400_°C": "H2 → 2 H", "log10 of a ceiling on the calculated channels' forward rate per second at 200, 300 and 400 °C": {"ωB97M-V": [-39.8, -31.6, -25.8], "PBE0-D3(BJ)": [-38.0, -30.1, -24.5], "r²SCAN-D4": [-39.4, -31.3, -25.6], "ωB97M(2)": [-39.8, -31.6, -25.8], "CCSD(T)": [-40.2, -31.9, -26.1]}}}}, "simulated_growth": {"about": "Simulated every 25 °C. Growth is the metal's atoms a nm² in the last cycle, and counts from 0.15. It's unlimited, as in chemical vapour deposition, if it's over 30 or if a dose of the precursor by itself still deposits over a quarter as much after 200 to 1,900 s of it, on the shared steps, which lack any traps or routes that this cycle's add. That deposit may then still be changing, by tenfold or more. What one reactant deposits otherwise is named at about that share, and etching is a net loss of the metal. Such rates assume an endless supply of gas. Self-limited growth needn't be saturated, since the cycle may clear the residues that stop a reactant by itself. A window is where growth is self-limited, the metal's share of the deposit is within 9 at.% of the film's, the precursor doesn't go on depositing with its residues, and no foreign solid is named. One is named only if it's favoured at the end of every dose (in unlimited growth, of the precursor's), among the elements and the incomplete set of compounds, nearly all binary, that were calculated. The face also has to hold over one atom a nm² of each of its foreign elements, even if only in whole ligands, so a solid may be favoured within a window too. Of several, the one that gains most for each of its atoms is named, though another may be more stable. All four functionals put every checked deposition from a halide, a carbonyl or RuO4 too far uphill, by about half of its enthalpy's mean size, so a lack of growth, or etching, may be false even where they agree.", "doubt": "Any metal from the precursor by itself grows at this compound face's rates, though it would soon cover the face, so such growth may be false. MoI3 leaves as fast as its vapour pressure in the model allows at 400 to 500 °C in rev-vdW-DF2; 425 to 550 °C in r²SCAN+rVV10; 425 to 500 °C in optB88-vdW. That rate is an upper bound, and the pressure can be several powers of ten off, so any etching, onset or end of growth there is unsure. In rev-vdW-DF2 MoI4's dose is over 10,000 times its vapour pressure at 50 to 75 °C, so it would probably just condense there. The model doesn't let it, so any growth there may be false. Growth counts as self-limited at 500 to 525 °C in r²SCAN+rVV10, though it's unlimited at a lower temperature. Only thresholds tell the two apart, so it may still rise in step with the dose.", "rev-vdW-DF2": {"outcomes": {"50 to 375 °C": "no growth of Mo5Si3", "400 °C": "unlimited growth", "425 to 650 °C": "unlimited growth, off the film's composition"}, "°C": [100, 150, 200, 250, 300, 350, 400], "Mo in a cycle": [0, 0, 0, 0, 0, 0.016, 0.16], "Si in a cycle": [0, 0, 0, -0.0051, 0.0079, 0.0094, 0.082], "Mo from the precursor alone": [0, 0, 0, 0, 0, 0.011, 0.13], "where_the_film_loses_almost_only_Si,_which_can't_last": "250 °C", "at_375_°C_where_the_cycles_give_no_growth": {"left_on_each_nm2": {"Cl*": 2.8, "MoI3*": 1.9, "MoI2*": 0.69}, "most_limiting_step": "MoI* → Mo* + I*, in the dose and purge of MoI4. Its barrier on the bare face is 1.25 eV. Made ten times faster both ways, it raises the growth a few cycles later from 0.05 to 0.14, the most of 16 tried that pile up no residue. Over the last 20 of 200 more cycles the mean growth is 0.14 with that haste, and 0.05 without. It makes a bare adatom, which real growth may not need."}}, "r²SCAN+rVV10": {"outcomes": {"50 to 450 °C": "no growth of Mo5Si3", "475 °C": "unlimited growth", "500 to 525 °C": "self-limited growth, off the film's composition", "550 to 650 °C": "unlimited growth, off the film's composition"}, "°C": [100, 150, 200, 250, 300, 350, 400], "Mo in a cycle": [0, 0, 0, 0, 0, 0, 0.011], "Si in a cycle": [0, 0, 0, 0, 0, 0, 0.019], "Mo from the precursor alone": [0, 0, 0, 0, 0, 0, 0], "at_400_°C_where_the_cycles_give_no_growth": {"left_on_each_nm2": {"Cl*": 2.9, "MoI2*": 1.5, "MoI3*": 1.2}, "most_limiting_step": "I* → I(g), in the dose and purge of MoI4. Its barrier on the bare face is 3.14 eV. Made ten times faster both ways, it raises the growth a few cycles later from 0.011 to 0.034, the most of 19 tried that pile up no residue. Over the last 20 of 200 more cycles the mean growth is 0.035 with that haste, and 0.011 without."}}, "optB88-vdW": {"outcomes": {"50 to 375 °C": "no growth of Mo5Si3", "400 to 650 °C": "unlimited growth, off the film's composition"}, "°C": [100, 150, 200, 250, 300, 350, 400], "Mo in a cycle": [0, 0, 0, 0, 0, 0.021, 0.23], "Si in a cycle": [0, 0, 0, 0, 0, 0.012, 0.077], "Mo from the precursor alone": [0, 0, 0, 0, 0, 0.016, 0.17], "at_375_°C_where_the_cycles_give_no_growth": {"left_on_each_nm2": {"Cl*": 3.0, "MoI3*": 2.2, "MoI2*": 0.38}, "most_limiting_step": "MoI* → Mo* + I*, in the dose and purge of MoI4. Its barrier on the bare face is 1.16 eV. Made ten times faster both ways, it raises the growth a few cycles later from 0.07 to 0.2, the most of 16 tried that pile up no residue. Over the last 20 of 200 more cycles the mean growth is 0.2 with that haste, and 0.07 without. It makes a bare adatom, which real growth may not need."}}, "RPBE": {"outcomes": {"50 to 325 °C": "no growth of Mo5Si3", "350 to 650 °C": "unlimited growth, off the film's composition"}, "°C": [100, 150, 200, 250, 300, 350, 400], "Mo in a cycle": [0, 0, 0, 0, 0.019, 4.0], "Si in a cycle": [0, 0, 0, 0, 0, 0.026, 0.076], "Mo from the precursor alone": [0, 0, 0, 0, 0.006, 0.16, 2.3], "at_325_°C_where_the_cycles_give_no_growth": {"left_on_each_nm2": {"MoI2*": 2.4, "Cl*": 0.98, "MoI3*": 0.3, "I*": 0.11}, "most_limiting_step": "MoI* → Mo* + I*, in the dose and purge of H2. Its barrier on the bare face is 1.29 eV. Made ten times faster both ways, it raises the growth a few cycles later from 0.1 to 0.47, the most of 14 tried that pile up no residue. Over the last 20 of 200 more cycles the mean growth is 0.47 with that haste, and 0.1 without. It makes a bare adatom, which real growth may not need."}}, "rev-vdW-DF2, if every adsorbate crowds every other": {"50 to 375 °C": "no growth of Mo5Si3", "400 to 650 °C": "unlimited growth, off the film's composition"}, "rev-vdW-DF2, if a metal atom can join or leave the film with one halogen, as at a kink": {"50 to 275 °C": "no growth of Mo5Si3", "300 °C": "unlimited growth, off the film's composition", "325 to 375 °C": "unlimited growth", "400 to 650 °C": "unlimited growth, off the film's composition"}}, "one_simulated_cycle": {"about": "Cycle 6 of rev-vdW-DF2's simulation at 400 °C, on each nm². Only the largest amounts are given.", "doses": [{"dose": "MoI4", "gases_given_off_less_taken_up": {"I2(g)": 0.26, "MoI4(g)": -0.21, "MoI3(g)": 0.054, "I(g)": 0.032}, "left_after_its_purge": {"Cl*": 2.4, "MoI3*": 1.9, "MoI2*": 0.71}, "change_in_solids": {"Mo3Si(s)": 0.1, "Mo5Si3(s)": -0.034}}, {"dose": "SiHCl3", "gases_given_off_less_taken_up": {"SiHCl3(g)": -3.2, "SiCl2(g)": 3.1, "H2(g)": 1.5, "HCl(g)": 0.14, "I2(g)": 0.019, "I(g)": 0.017}, "left_after_its_purge": {"Cl*": 5.6, "MoI3*": 1.9, "MoI2*": 0.76}, "change_in_solids": {"Mo3Si(s)": -0.1, "Mo5Si3(s)": 0.063}}, {"dose": "H2", "gases_given_off_less_taken_up": {"HCl(g)": 3.2, "H2(g)": -1.7, "HI(g)": 0.061, "I(g)": 0.012, "I2(g)": 0.0094}, "left_after_its_purge": {"Cl*": 2.4, "MoI3*": 1.8, "MoI2*": 0.86, "I*": 0.082}, "change_in_solids": {}}]}, "simulated_window_up_to_400_°C": {"rev-vdW-DF2": "none", "r²SCAN+rVV10": "none", "optB88-vdW": "none", "RPBE": "none", "agreement": "No functional has one.", "rev-vdW-DF2, if every adsorbate crowds every other": "none", "rev-vdW-DF2, if a metal atom can join or leave the film with one halogen, as at a kink": "none"}}